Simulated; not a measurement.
{"formula": "SrIr2SiAs", "space_group": "I4mm", "property": "Bader charges", "method": {"name": "r²SCAN, with Bader's analysis of the density", "program": "our DFT code", "known_error": "In our tests on over 100 crystals, our DFT code's and VASP's mean charges of an element differed by 0.01 e in the median, and by about 0.3 e at most, in perchlorates, where our DFT code's match a calculation with all the electrons."}, "notes": ["A Bader charge is not an oxidation state: in a salt it's usually smaller, and in an alloy it also counts how the atoms share the space.", "Our own script averages the atoms' charges, and gives any maximum of the density on a bond between two like atoms of a non-metal or metalloid to those atoms.", "Electrons between the atoms, as in an electride, count as an atom's unless the density has a maximum there.", "The values leave out spin–orbit coupling."], "structure": {"cell": {"a": 4.126, "c": 10.864}, "sites": [["Sr", "2a", 0, 0, 0], ["Ir", "4b", 0, 0.5, 0.2461], ["Si", "2a", 0, 0, 0.6388], ["As", "2a", 0, 0, 0.3761]], "relaxed_in": "r²SCAN", "starting_structure": "a calculated one from the Open Quantum Materials Database"}, "values": {"mean_charges_e": {"Sr": 1.4, "Ir": -1.04, "Si": 1.01, "As": -0.31}, "mean_basin_volumes_Å3": {"Sr": 17.1, "Ir": 21.6, "Si": 12.8, "As": 19.5}}, "ground_state": {"method": "r²SCAN", "program": "our DFT code", "energy_above_hull_meV_per_atom": 53, "magnetic_order": "none"}, "run_times": {"this_property": ["Our DFT code, r²SCAN single point with Bader charges (5 atoms, 972 k-points): 26 s on 4 vCPUs (AMD EPYC)."]}}